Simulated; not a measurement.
{"material": "amorphous Ti₀.₇Sr₀.₃O₁.₂₄N₀.₃₁ on 4H-SiC", "family": "amorphous insulators on GaN and silicon carbide", "design": {"channel": "4H-SiC", "host": "Ti", "guest": "Sr", "share": 0.3, "nitrogen": 0.2}, "what": "one cell of amorphous Ti₀.₇Sr₀.₃O₁.₂₄N₀.₃₁", "formula": "Sr12Ti28N12O50", "method": "Quenched from the melt with the learned potential PET-MAD, which also gave the vibrations, and relaxed with its cell in r²SCAN (our DFT code). The gap with vibrations is from one snapshot, so its difference from the gap at rest is noisy. A gap is at Γ. It passes over one filled level for every 20 anions, and up to as many empty ones that are spread over fewer than ten atoms. The optical permittivity is from r²SCAN in VASP.", "check_against_measurements": {"summary": "Barriers for holes were compared with 18 photoemission values from three groups, mostly of simple oxides on GaN. A change of insulator within one group's values was 0.63 eV off, against 1.03 eV for predicting no change, but among the metal oxides alone it was hardly better than predicting no change. Barriers for electrons failed the same check (1.6 eV off, no better than no change), and oxynitrides, the interface's own dipole and the other properties are unchecked.", "properties": {"barrier for holes": {"bar": "missed, with an error in a change of 0.63 eV, where 0.5 was allowed and predicting no change gives 1.03", "least_change_taken_as_resolved": "0.65 eV"}}, "failed": {"barrier for electrons": "an error in a change of 1.63 eV, against a bar of 0.50 and 1.60 for predicting no change"}}, "known_limit": "Against 12 measured cases on GaN and SiC, ten of this method's conduction edges were within about 0.8 eV, as often high as low. MgO's was about 3 eV too low, and that of an oxide of Al and Ti 1.5 eV too high. So a change in the barrier for electrons between insulators was no better than predicting none.", "caveats": ["By our own rule, a cell is partly crystallised if its cations' strongest Bragg peak is over half a perfect crystal's. Glassy ones have 0.15 to 0.4 of it, and some lie between.", "The hybrid's gaps of these glasses can miss those of real films by about 2 eV either way. Silica's is 9.9 eV against a measured 8.9 (Afanas'ev and Stesmans, 2000), and MgO's barriers on GaN are 2.3 eV for holes and 0.1 for electrons, against a measured 1.2 and 2.8 (Supardan and colleagues, 2019)."], "quench_ps": 13.8, "partly_crystallised": false, "gap_ev": {"r2scan": 2.604, "hse06": 3.536, "dielectric_dependent_pbe0": 4.019, "dielectric_dependent_pbe0_with_vibrations": 3.937}, "cations": {"Sr": {"anions_around": 6.667, "median_bond_angstrom": 2.609}, "Ti": {"anions_around": 5.036, "median_bond_angstrom": 1.916}}, "largest_force_left_ev_angstrom": 0.04, "structure_from_learned_potential": {"lattice_angstrom": [[11.32, 0.0, 0.0], [0.0, 11.32, 0.0], [0.0, 0.0, 11.32]], "sites_fractional": [["O", 0.0944, 0.4703, 0.9687], ["Sr", 0.3978, 0.0189, 0.2679], ["Ti", 0.797, 0.4425, 0.0919], ["Sr", 0.4737, 0.8734, 0.5633], ["O", 0.8601, 0.7835, 0.4181], ["O", 0.6346, 0.7254, 0.1152], ["O", 0.187, 0.9731, 0.1855], ["Sr", 0.4563, 0.9669, 0.9004], ["Sr", 0.7436, 0.3499, 0.5686], ["Ti", 0.9098, 0.7013, 0.7745], ["O", 0.4188, 0.5962, 0.3914], ["N", 0.8889, 0.816, 0.6624], ["Ti", 0.2544, 0.088, 0.7268], ["Ti", 0.205, 0.0447, 0.0284], ["O", 0.397, 0.3532, 0.4546], ["O", 0.4779, 0.3278, 0.1965], ["O", 0.8184, 0.0042, 0.4649], ["O", 0.5694, 0.9963, 0.4203], ["Ti", 0.3415, 0.3277, 0.2941], ["O", 0.0473, 0.2163, 0.3885], ["Ti", 0.416, 0.2629, 0.5936], ["Sr", 0.9617, 0.02, 0.7799], ["O", 0.4108, 0.6625, 0.6211], ["O", 0.4681, 0.7472, 0.9538], ["N", 0.9935, 0.8225, 0.2202], ["Ti", 0.6458, 0.2712, 0.2234], ["O", 0.3877, 0.1976, 0.7946], ["Ti", 0.7815, 0.8664, 0.5521], ["O", 0.1082, 0.1789, 0.0911], ["Ti", 0.6294, 0.7127, 0.9356], ["N", 0.7374, 0.2355, 0.3602], ["O", 0.6588, 0.7531, 0.531], ["Ti", 0.1511, 0.8021, 0.2085], ["N", 0.4288, 0.3991, 0.6828], ["O", 0.1646, 0.6729, 0.3167], ["N", 0.2589, 0.4522, 0.2456], ["O", 0.6535, 0.3555, 0.8028], ["Ti", 0.9039, 0.2963, 0.3397], ["O", 0.5669, 0.1958, 0.6123], ["O", 0.4399, 0.3915, 0.9563], ["N", 0.5965, 0.5129, 0.5308], ["Ti", 0.3179, 0.6071, 0.2736], ["Ti", 0.7351, 0.5051, 0.8354], ["O", 0.2706, 0.1947, 0.5968], ["Ti", 0.9435, 0.1943, 0.0976], ["O", 0.3427, 0.7744, 0.2176], ["Sr", 0.6912, 0.6315, 0.322], ["O", 0.3507, 0.9676, 0.7171], ["O", 0.6012, 0.6254, 0.7907], ["Sr", 0.2323, 0.3075, 0.9458], ["O", 0.5932, 0.1181, 0.2248], ["N", 0.9145, 0.3446, 0.1725], ["Ti", 0.4369, 0.5137, 0.5379], ["N", 0.8525, 0.4023, 0.915], ["O", 0.165, 0.7724, 0.5754], ["O", 0.646, 0.5188, 0.9921], ["O", 0.8526, 0.5797, 0.1486], ["N", 0.7948, 0.553, 0.6867], ["O", 0.2186, 0.5282, 0.5764], ["Ti", 0.5233, 0.4592, 0.0885], ["O", 0.6249, 0.1272, 0.8658], ["O", 0.0659, 0.9731, 0.3921], ["O", 0.761, 0.9385, 0.2485], ["O", 0.3404, 0.1074, 0.0362], ["O", 0.6846, 0.8563, 0.9189], ["Ti", 0.4886, 0.3244, 0.8173], ["Ti", 0.2513, 0.6575, 0.6558], ["Ti", 0.16, 0.7599, 0.9258], ["Ti", 0.761, 0.2499, 0.9081], ["N", 0.7135, 0.264, 0.0631], ["O", 0.8052, 0.6546, 0.8992], ["Sr", 0.8594, 0.7742, 0.0669], ["Ti", 0.6939, 0.0582, 0.3555], ["O", 0.2378, 0.8943, 0.9572], ["Sr", 0.1132, 0.3386, 0.5529], ["O", 0.6611, 0.4478, 0.2042], ["Sr", 0.6887, 0.0236, 0.0631], ["O", 0.0243, 0.5922, 0.7407], ["O", 0.0044, 0.8002, 0.8849], ["Sr", 0.0592, 0.5172, 0.1802], ["Ti", 0.6648, 0.1054, 0.7089], ["O", 0.6679, 0.9545, 0.6609], ["Ti", 0.098, 0.1069, 0.2801], ["N", 0.9386, 0.0925, 0.2216], ["O", 0.1235, 0.0229, 0.6419], ["O", 0.2592, 0.19, 0.2887], ["O", 0.2399, 0.676, 0.8181], ["O", 0.8057, 0.1748, 0.7167], ["O", 0.1476, 0.7004, 0.0756], ["Ti", 0.4741, 0.7698, 0.1133], ["O", 0.4429, 0.5816, 0.1447], ["O", 0.1642, 0.0995, 0.8665], ["O", 0.8761, 0.1304, 0.9541], ["Ti", 0.9091, 0.9156, 0.3235], ["Ti", 0.1641, 0.9271, 0.5168], ["Sr", 0.0016, 0.6354, 0.4981], ["N", 0.9225, 0.4235, 0.4336], ["O", 0.0775, 0.3352, 0.7694], ["Ti", 0.653, 0.6252, 0.634], ["O", 0.302, 0.9493, 0.4568], ["O", 0.4982, 0.9239, 0.107], ["Ti", 0.0089, 0.4522, 0.842]]}, "structure_after_r2scan": {"lattice_angstrom": [[11.389, 0.004, 0.102], [0.004, 11.252, 0.052], [0.102, 0.052, 11.351]], "sites_fractional": [["O", 0.0922, 0.4657, 0.9676], ["Sr", 0.3971, 0.0189, 0.2679], ["Ti", 0.798, 0.4413, 0.0893], ["Sr", 0.4728, 0.8733, 0.5655], ["O", 0.8633, 0.7851, 0.4199], ["O", 0.6345, 0.7242, 0.1137], ["O", 0.1876, 0.9749, 0.1877], ["Sr", 0.4551, 0.9688, 0.901], ["Sr", 0.744, 0.3493, 0.5681], ["Ti", 0.9101, 0.7014, 0.7723], ["O", 0.4161, 0.5997, 0.392], ["N", 0.8882, 0.8197, 0.6629], ["Ti", 0.2541, 0.0866, 0.7273], ["Ti", 0.2052, 0.0455, 0.0305], ["O", 0.3989, 0.3532, 0.458], ["O", 0.478, 0.3288, 0.2004], ["O", 0.8152, 0.0071, 0.464], ["O", 0.5656, 0.9973, 0.4207], ["Ti", 0.3421, 0.328, 0.2992], ["O", 0.0445, 0.2191, 0.3892], ["Ti", 0.4164, 0.2639, 0.5991], ["Sr", 0.9618, 0.0187, 0.7815], ["O", 0.4081, 0.6611, 0.6205], ["O", 0.4726, 0.7491, 0.9533], ["N", 0.9933, 0.8278, 0.2171], ["Ti", 0.6449, 0.2719, 0.2245], ["O", 0.39, 0.1972, 0.7926], ["Ti", 0.7823, 0.8677, 0.5523], ["O", 0.1095, 0.1816, 0.0913], ["Ti", 0.6334, 0.7133, 0.9357], ["N", 0.7368, 0.2366, 0.3579], ["O", 0.6604, 0.7553, 0.5313], ["Ti", 0.1497, 0.8015, 0.2045], ["N", 0.429, 0.4016, 0.6865], ["O", 0.1609, 0.6743, 0.3157], ["N", 0.2566, 0.4521, 0.2522], ["O", 0.6549, 0.3555, 0.8028], ["Ti", 0.9044, 0.2981, 0.3379], ["O", 0.5676, 0.1985, 0.617], ["O", 0.4405, 0.3894, 0.9585], ["N", 0.5979, 0.5134, 0.5289], ["Ti", 0.3163, 0.6083, 0.2757], ["Ti", 0.7342, 0.5043, 0.8335], ["O", 0.2707, 0.1967, 0.5999], ["Ti", 0.9459, 0.1923, 0.0968], ["O", 0.3382, 0.7723, 0.2121], ["Sr", 0.7024, 0.6274, 0.3202], ["O", 0.3517, 0.9665, 0.7193], ["O", 0.6037, 0.6277, 0.7891], ["Sr", 0.2331, 0.3076, 0.9408], ["O", 0.5927, 0.1183, 0.2264], ["N", 0.9133, 0.3435, 0.17], ["Ti", 0.4388, 0.5148, 0.5368], ["N", 0.8511, 0.4016, 0.9132], ["O", 0.1657, 0.7718, 0.5766], ["O", 0.6449, 0.5198, 0.9902], ["O", 0.8533, 0.5788, 0.1463], ["N", 0.795, 0.5522, 0.6842], ["O", 0.2158, 0.5268, 0.5766], ["Ti", 0.522, 0.4587, 0.0878], ["O", 0.6247, 0.1256, 0.8675], ["O", 0.0656, 0.9734, 0.3943], ["O", 0.761, 0.9391, 0.2498], ["O", 0.34, 0.1086, 0.0353], ["O", 0.6913, 0.8571, 0.9199], ["Ti", 0.4903, 0.3241, 0.8183], ["Ti", 0.2497, 0.6549, 0.6564], ["Ti", 0.1577, 0.7595, 0.9248], ["Ti", 0.7614, 0.2476, 0.9085], ["N", 0.7116, 0.2639, 0.0617], ["O", 0.8069, 0.6535, 0.8969], ["Sr", 0.8649, 0.7734, 0.0627], ["Ti", 0.6915, 0.0578, 0.3559], ["O", 0.2356, 0.8928, 0.9615], ["Sr", 0.1138, 0.3364, 0.5522], ["O", 0.6615, 0.4474, 0.2005], ["Sr", 0.6863, 0.0214, 0.0647], ["O", 0.0235, 0.5909, 0.7393], ["O", 0.0049, 0.8008, 0.8811], ["Sr", 0.0592, 0.5147, 0.1789], ["Ti", 0.6648, 0.1044, 0.7106], ["O", 0.6648, 0.9536, 0.6616], ["Ti", 0.0977, 0.1073, 0.2832], ["N", 0.9417, 0.0919, 0.2238], ["O", 0.1251, 0.0222, 0.6432], ["O", 0.2587, 0.1908, 0.2931], ["O", 0.2376, 0.6739, 0.8185], ["O", 0.8063, 0.1718, 0.7174], ["O", 0.1385, 0.6987, 0.0736], ["Ti", 0.4754, 0.7681, 0.1121], ["O", 0.4409, 0.5809, 0.1443], ["O", 0.1659, 0.099, 0.8682], ["O", 0.8779, 0.1283, 0.9568], ["Ti", 0.9088, 0.918, 0.3222], ["Ti", 0.1642, 0.9271, 0.5171], ["Sr", 0.0059, 0.6373, 0.4953], ["N", 0.9187, 0.4288, 0.4262], ["O", 0.0764, 0.3329, 0.7675], ["Ti", 0.6551, 0.6251, 0.6327], ["O", 0.3025, 0.9505, 0.4582], ["O", 0.4977, 0.9238, 0.1071], ["Ti", 0.0081, 0.4502, 0.8412]]}, "run_times": ["r²SCAN and HSE06 on the channel's crystal in our DFT code (8 atoms): 8 s on 16 vCPUs (Intel Xeon).", "melt, quench and vibrations of the glass with PET-MAD, 6 runs (102 atoms): 1,636 to 1,842 s each on 4 vCPUs (AMD EPYC).", "r²SCAN relaxation of the glass in our DFT code, 6 runs (102 atoms): 152 to 692 s each on 16 vCPUs (AMD EPYC, Intel Xeon).", "levels of the glass in our DFT code, once with HSE06 and twice with dielectric-dependent PBE0, 6 runs (102 atoms): 375 to 669 s each on 16 vCPUs (Intel Xeon).", "melt and quench of the insulator on the channel with PET-MAD, 10 runs (281 atoms): 1,233 to 2,043 s each on 16 vCPUs (AMD EPYC).", "r²SCAN relaxation of the stack in our DFT code, 10 runs (377 atoms): 285 to 644 s each on 16 vCPUs (AMD EPYC, Intel Xeon)."]}